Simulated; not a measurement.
{"formula": "Ca4BiSbO", "space_group": "I4mm", "property": "surface energy and band edges", "of": {"face": "(1 0 0)", "termination": "Ca4BiSbO, with Ca4BiSbO at 2.34 Å beneath it as cut"}, "method": {"name": "r²SCAN+rVV10 on a slab", "program": "dft"}, "notes": ["The cut breaks 7.8 Ca–Bi (3.31 to 3.35 Å), 7.8 Ca–Sb (3.25 to 3.33 Å) and 2.6 Ca–O (2.35 Å) bonds per nm², for the two new faces together.", "The slab is bare and stoichiometric. A learned potential (PET-OMat) chose its cut and starting positions, from which r²SCAN+rVV10 relaxed it.", "The values leave out spin–orbit coupling.", "The remaining notes are on the crystal's structure and ground state.", "Without spin–orbit coupling, the gap in r²SCAN+rVV10 of a compound of Pb, Bi or Po can be far wider than the real one, as it is in PbTe and Bi₂Te₃.", "With spin–orbit coupling a gap in r²SCAN+rVV10 is usually too narrow, so it needn't be nearer the real one than the gap without."], "caution": "Some of these results are doubtful; see the notes after them.", "structure": {"cell": {"a": 4.687, "c": 16.396}, "sites": [["Ca", "2a", 0, 0, 0], ["Ca", "2a", 0, 0, 0.3306], ["Ca", "4b", 0, 0.5, 0.1594], ["Bi", "2a", 0, 0, 0.8015], ["Sb", "2a", 0, 0, 0.5223], ["O", "2a", 0, 0, 0.1531]], "relaxed_in": "r²SCAN+rVV10", "starting_structure": "a calculated one from the Alexandria database", "slab": {"atoms": 35, "thickness_A": 11.7, "surface_cell": {"a": 4.69, "b": 16.4, "gamma": 90.0}}}, "values": {"surface_energy_J_per_m2": null, "ionisation_energy_eV": null, "electron_affinity_eV": null}, "ground_state": {"method": "r²SCAN+rVV10", "program": "dft", "energy_above_hull_meV_per_atom": 0, "magnetic_order": "none"}, "notes_on_the_results": {"notes": ["More than 3.5 Å below the face, neighbouring atoms move 0.7 Å against each other as the slab relaxes, so it may no longer be a piece of this crystal. So its figures are unreliable, and none is given as a value."], "on_the_method": {"known_error": "None applies, since it gives no value."}}, "run_times": {"this_property": ["The learned potential PET-OMat, first guess at the structure, which DFT may not use (7 atoms): 10 s on 4 vCPUs (AMD EPYC).", "The learned potential PET-OMat, screening and relaxations of candidate slabs, 4 runs (at most 128 atoms): from 46 s (1 face) to 3.5 min (13 faces) on 16 vCPUs (AMD EPYC), summing to 6.6 min.", "r²SCAN+rVV10 single point, 9 runs: from 10 s (7 atoms, 75 k-points) to 31 s (28 atoms, 4 k-points, cell with vacuum) on 4 vCPUs (AMD EPYC), summing to 3.4 min.", "r²SCAN+rVV10 single point, 12 runs: from 13 s (21 atoms, 15 k-points, cell with vacuum) to 4.8 min (70 atoms, 48 k-points, cell with vacuum) on 16 vCPUs (AMD EPYC), summing to 13 min.", "r²SCAN+rVV10 relaxation in a fixed cell, 7 runs (cell with vacuum): from 16 s (21 atoms, 8 k-points, 5 steps) to 2.3 min (70 atoms, 10 k-points, 8 steps) on 16 vCPUs, summing to 6.7 min.", "r²SCAN+rVV10 single point with band energies, 3 runs (cell with vacuum): from 84 s (42 atoms, 12 k-points, bands at 20 k-points) to 3.8 min (70 atoms, 12 k-points, bands at 18 k-points) on 16 vCPUs (AMD EPYC), summing to 6.7 min.", "r²SCAN+rVV10 single point with band energies, 2 runs (7 atoms, bands at 1 k-point): 8 s (75 k-points) and 10 s (147 k-points) on 4 vCPUs (AMD EPYC).", "HSE06 single point with band energies (7 atoms, 147 k-points, bands at 3 k-points): 30 s on 16 vCPUs (AMD EPYC).", "HSE06 single point, 3 runs (cell with vacuum): from 34 s (28 atoms, 4 k-points) to 2.1 min (42 atoms, 4 k-points) on 16 vCPUs (AMD EPYC), summing to 3.3 min.", "Together these used 10 vCPU-hours.", "These runs were for 5 cuts of its faces together."]}}